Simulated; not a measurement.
{"formula": "Na4CeDy3S8", "space_group": "R-3m", "property": "effective masses", "method": {"name": "r²SCAN without spin–orbit coupling or phonons, as the bare bands' conductivity masses, averaged over each edge's carriers at 300 K", "program": "Our DFT code and BoltzTraP2 26.3.1", "known_error": "We have no test on magnets or on bands as narrow as its holes', whose masses depend strongly on the functional, and whose real carriers often hop as small polarons."}, "notes": ["A carrier's mass is the harmonic mean over directions.", "The distance to the next band is the least at one k-point, among the states within 0.1 eV of the edge.", "A density-of-states mass is that of one band with both spins which would hold as many carriers.", "Real 4f levels, which are left out, can lie within the gap, and then take the place of a band edge.", "The moments are held in their order, which a real crystal may have lost at 300 K. Another order, even of nearly the same energy, can halve or double a heavy mass.", "Values are capped at 50 mₑ. A heavier mass is only rough, and the interpolation's noise can make it far too light.", "The calculated cell is nearly 4 copies of a smaller one. That folds the bands, so the next band can be the same one, brought from another wavevector.", "The remaining notes are on the crystal's structure and ground state.", "Dy is calculated as trivalent, with its 4f electrons held in the core, so their moment and levels are left out. Its PAW file is pslibrary's, regenerated with an added f projector that was set by agreement with VASP.", "r²SCAN leaves the 4f electron of trivalent Ce at the Fermi level, which can make an insulator a metal. A partly filled 4f shell has several states in r²SCAN, and a calculation can end in one that is up to 0.1 eV per atom above the lowest.", "Beside the open 4f shell of trivalent Ce, Eu or Yb, the gap in r²SCAN usually opens at the 4f levels, and was 4 to 8 times too narrow in our tests on five oxides.", "r²SCAN can choose the wrong magnetic order, or give one to a crystal that really has none."], "caution": "Some of these results are doubtful; see the notes after them.", "values": {"electron_mass_mₑ": 0.68, "electron_masses_by_direction_mₑ": {"in the ab plane": 0.62, "along c": 0.83}, "electron_density_of_states_mass_mₑ": 0.79, "effective_density_of_conduction_states_at_300_K_per_cm3": 1.8e+19, "distance_to_the_next_conduction_band_of_its_spin_eV": 0.0, "distance_to_the_conduction_bottom_of_the_other_spin_eV": 0.05, "hole_mass_mₑ": "over 50", "hole_masses_by_direction_mₑ": {"in the ab plane": "over 50", "along c": "over 50"}, "hole_density_of_states_mass_mₑ": 18, "effective_density_of_valence_states_at_300_K_per_cm3": 2e+21, "distance_to_the_next_valence_band_of_its_spin_eV": 2.05, "distance_to_the_valence_top_of_the_other_spin_eV": 2.03}, "structure": {"cell": {"a": 8.04, "c": 19.85}, "sites": [["Na", "3a", 0, 0, 0], ["Na", "9e", 0.5, 0, 0], ["Ce", "3b", 0, 0, 0.5], ["Dy", "9d", 0.5, 0, 0.5], ["S", "6c", 0, 0, 0.2424], ["S", "18h", 0.1621, 0.8379, 0.0898]], "relaxed_in": "r²SCAN", "starting_structure": "a calculated one from the Alexandria database"}, "ground_state": {"method": "r²SCAN", "program": "our DFT code", "energy_above_hull_meV_per_atom": 6, "magnetic_order_without_the_4f_moments_of_Dy": "ferromagnetic", "kind_of_order_is_decided_in_this_method": false}, "notes_on_the_results": {"notes": ["Two bands of one spin meet at the conduction bottom, to within 5 meV.", "Holes: 560 mₑ in the ab plane and 3100 along c, with a harmonic mean of 770. Their density-of-states mass, that of one band with both spins which would hold as many carriers as all their valleys do, is 18.4 mₑ. At the edge's own wavevector, the next band of its spin lies 2.16 eV lower. Among the states within 0.1 eV of the edge, that vertical distance falls to about 2.05 eV. The other spin's edge lies about 2.03 eV lower.", "The gap of these bands, 0.69 eV, is well under HSE06's, 2.77, so their edges may be other states than the real ones, or have other shapes.", "The conduction band may be cerium's 4f, which r²SCAN misplaces.", "The remaining notes are on the crystal's structure and ground state.", "The magnetic order is undecided, since the lowest states are too close to rank with confidence."]}, "run_times": {"this_property": ["Our DFT code, r²SCAN single point with band energies, 6 runs (16 atoms, 128 k-points, spin-polarised): from 27 s (bands at 19 k-points) to 2.4 min (bands at 137 k-points) on 16 vCPUs (Intel Xeon), summing to 9.5 min.", "BoltzTraP2, band interpolation and Boltzmann transport (16 atoms, 7 bands, 295 irreducible k-points): 8 s on 4 vCPUs (AMD EPYC).", "Together these used 2.5 vCPU-hours."]}}